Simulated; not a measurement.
{"film": "amorphous Ga₂O₃", "defect": "one added H", "method": "Plane-wave PAW DFT in VASP 6.6.1, with the potentials In_d, Ga_d_GW, Zn, O and H, at 450 eV, in a periodic amorphous cell of about 72 metal atoms, made self-consistent at the one k-point (¼, ¼, ¼). Each run begins with a rough one in PBEsol, which in a charged cell gives a BRMIX warning, as it starts from neutral atoms. Every run is a single point at a structure that r²SCAN relaxed in our DFT code, in a cell that a learned potential had quenched. A defect's structure is a minimum from a search about one site. It needn't be the lowest there, nor its charge the stable one. The cell has one defect for about 100 O, and a uniform background cancels any charge. Its O are matched to the perfect film's by the least movement, which also names any vacant site, and a distance from the defect is from the nearest of that site and its H. r²SCAN and LAK are meta-GGAs, and HSE06 is a screened hybrid. A quadrupole coupling, as NMR sees it, is C_Q = eQV_zz/h, where V_zz is the largest principal value in size of the electric field gradient at the nucleus, with the atoms at rest and no spin. η is that tensor's asymmetry, from 0 to 1, and near 1 the sign of C_Q means little. Q is 2.85783 for ²H, −25.58 for ¹⁷O, 772 for ¹¹⁵In, 107 for ⁷¹Ga and 122 for ⁶⁷Zn, in mb (Pyykkö, Mol. Phys. 116, 1328, 2018), the last good to 8%. The cores are frozen, so their polarisation is left out. The atoms described are any H, any hydroxyl's O, the nearest metal to any H on metal and, where electrons are trapped, the nearby metal or pair of metals whose spheres gain most s electrons in r²SCAN. Beside an H, those must also match the metals that hold the electrons in our DFT code. If that leaves no O or no metal, the most changed one is added, which is that within 4 Å whose 1s level the defect moves most, up or down. In, Ga and Zn count as bonded to O within 2.65, 2.35 and 2.5 Å, and to H within 2.45, 2.2 and 2.25, and H to O within 1.3.", "film's_making": "The film is modelled by 8 cubic, periodic and stoichiometric cells of 180 atoms, with no surface and no hydrogen of their own. A learned potential cooled each from a melt, at 10 K/ps from 1,900 to 700 K, at no pressure. r²SCAN relaxed the cells to zero pressure, though a cube keeps a shear stress of about 1 GPa, and aged them: it put a vacancy (neutral, and +2) or a proton at each O, or a hydride beside each metal atom, relaxed, undid that and relaxed again, and kept any form that was over 0.04 eV lower with no O–O or metal–metal bond. A wider search can still find lower ones. A sputtered or ALD film isn't made so, and its structure may differ.", "known_errors": "Against PySCF's r²SCAN with all electrons in 11 small molecules, the gradients at In, Ga and Zn were on average 10 to 12% too small with the usual potentials, and 2 to 4% with semicore ones, which free the next s and p shells. With either they were about 4% too small at O, and 3% too large at H. In four cells of amorphous InGaZnO₄, semicore potentials raised In's by 10%, Ga's by 9% and Zn's by 4%. No value here is corrected for that. In five defects' cells with the usual potentials, a cutoff of 600 eV or four k-points moved an element's in r²SCAN by under 1% on average. No larger cell was tried, and no second code has repeated a film.", "lab_check": "Against seven measured couplings of Zn, Ga and O in crystalline oxides and hydroxides, r²SCAN's median miss was 20%, which misses our bar of 15%, LAK's 20% and HSE06's 18%. r²SCAN's were 20 to 26% too small at three Ga, 43% at the one Zn, and up to 17% too large at three O. With semicore potentials, which we tried afterwards, its median miss was 18%. We found none at In or H, or in a film.", "series": "Quadrupole couplings: added H atoms in amorphous Ga₂O₃", "cell": {"name": "cell 7, site 179", "atoms_with_no_defect": "Ga72 O108", "side_Å": 12.8, "film's_density_g/cm³": 5.26}, "charge": "−1", "hydrogen_is": "H on metal", "atoms_within_4_Å_of_the_defect_or_described_below,_by_their_numbers_in_this_cell,_xyz_in_Å": "H 180: 0.00 0.00 0.00; Ga 48: 0.02 -0.17 1.56; Ga 54: -0.32 -1.20 -1.37; O 167: -1.85 1.26 0.43; O 110: 1.52 -1.28 -1.13; O 120: -1.06 0.22 -2.28; O 90: 1.66 -0.92 1.97; O 179: -0.95 -1.70 1.93; O 114: -1.80 -2.04 -0.67; Ga 43: -1.64 1.82 -1.42; O 138: 2.42 1.43 0.51; Ga 22: 2.56 0.35 -1.20; O 130: -0.15 1.46 2.50; Ga 25: -0.65 2.70 1.17; O 160: -0.35 2.94 -0.69; O 161: 1.49 1.51 -2.34; Ga 0: -1.82 -3.00 0.95; Ga 33: 0.12 1.12 -3.50; O 72: -0.02 -2.52 -2.72; Ga 27: 3.06 0.49 2.04; O 142: 3.72 -0.88 -0.07; Ga 40: 3.01 -2.60 -0.30", "about_this_form": ["This form came from a search for H on metal, which usually isn't the lowest at this charge: in r²SCAN a hydroxyl beside a metal–metal bond is often lower.", "The film doesn't go back once this defect is undone, so its changes include a lasting rearrangement."], "nuclei": [{"nucleus": "²H of atom 180", "is": "an H on metal", "neighbours_(and_how_many_O_each_metal_has)": "Ga at 1.57 Å (3 O), Ga at 1.85 Å (4 O); nearest O at 2.28 and 2.29 Å", "C_Q_MHz": {"r²SCAN": 0.09, "LAK": 0.093, "HSE06": 0.092}, "η": {"r²SCAN": 0.22, "LAK": 0.22, "HSE06": 0.24}}, {"nucleus": "¹⁷O of atom 142", "is": "the most changed O within 4 Å", "neighbours_(and_how_many_O_each_metal_has)": "Ga at 1.81 Å (4 O), Ga at 1.87 Å (5 O), Ga at 2.03 Å (6 O)", "from_the_defect_Å": 3.82, "in_the_perfect_film": "Ga at 1.84 Å (4 O), Ga at 1.84 Å (4 O), Ga at 2.07 Å (6 O)", "moved_from_there_Å": 0.19, "in_the_perfect_film_in_r²SCAN": {"C_Q_MHz": 5.51, "η": 0.25}, "C_Q_MHz": {"r²SCAN": 3.5, "LAK": 3.32, "HSE06": 3.64}, "η": {"r²SCAN": 0.56, "LAK": 0.57, "HSE06": 0.55}}, {"nucleus": "⁷¹Ga of atom 48", "is": "the nearest metal to an H on metal", "neighbours": "O at 1.85, 1.85 and 1.89 Å; H at 1.57 Å; nearest metal Ga at 2.97 Å", "from_the_defect_Å": 1.57, "in_the_perfect_film": "O at 1.84, 1.86, 1.87 and 1.89 Å; nearest metal Ga at 2.99 Å", "moved_from_there_Å": 0.2, "in_the_perfect_film_in_r²SCAN": {"C_Q_MHz": -5.3, "η": 0.54}, "C_Q_MHz": {"r²SCAN": 9.6, "LAK": 9.5, "HSE06": 9.9}, "η": {"r²SCAN": 0.98, "LAK": 0.96, "HSE06": 0.92}}], "other_atoms_within_4_Å": {"columns": "the atom (and its neighbours), its distance from the defect in Å, C_Q in MHz in the perfect film in r²SCAN, the same here in r²SCAN, LAK and HSE06, and η here in r²SCAN", "rows": ["Ga 54 (4 O and 1 H, was 4 O) 1.85 13.5 14.6 14.6 14.9 0.75", "O 167 (Ga3) 2.28 3.20 4.01 3.84 4.08 0.27", "O 110 (Ga4, was Ga3) 2.29 6.27 2.57 2.43 2.66 0.41", "O 120 (Ga3) 2.53 3.55 4.05 3.78 4.21 0.68", "O 90 (Ga3) 2.74 6.67 6.14 5.84 6.31 0.61", "O 179 (Ga3) 2.74 5.30 4.82 4.54 4.99 0.75", "O 114 (Ga3) 2.80 4.39 4.89 4.57 5.08 0.18", "Ga 43 (5 O) 2.83 -16.1 -13.9 -13.9 -14.3 0.68", "O 138 (Ga3) 2.85 6.30 6.06 5.76 6.21 0.33", "Ga 22 (6 O) 2.85 -6.2 14.1 14.2 14.4 0.77", "O 130 (Ga3) 2.90 6.27 6.01 5.63 6.20 0.36", "Ga 25 (5 O) 3.01 -15.0 -12.6 -12.6 -12.9 0.44", "O 160 (Ga3) 3.04 4.89 4.91 4.67 5.03 0.46", "O 161 (Ga3) 3.16 6.11 6.00 5.72 6.12 0.34", "Ga 0 (4 O) 3.64 20.1 19.2 19.4 19.7 0.75", "Ga 33 (4 O) 3.68 24.8 22.6 22.7 23.6 0.90", "O 72 (Ga3) 3.70 5.31 4.64 4.31 4.82 0.42", "Ga 27 (5 O) 3.71 -17.0 -18.2 -18.5 -18.9 0.86", "Ga 40 (5 O, was 4 O) 3.98 10.7 -15.8 -15.9 -16.3 0.42"]}, "run_times": ["r²SCAN ground state, with core levels and field gradients, in VASP, 2 runs (180 to 181 atoms): 710 to 1,113 s each on 16 vCPUs (AMD EPYC).", "LAK ground state, with core levels and field gradients, in VASP (181 atoms): 598 s on 16 vCPUs (AMD EPYC).", "HSE06 ground state, with core levels and field gradients, in VASP (181 atoms): 2,236 s on 16 vCPUs (Intel Xeon)."]}